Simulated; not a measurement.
{"formula": "Tl6SeSF2", "space_group": "P1", "property": "electric field gradients and quadrupole couplings", "method": {"name": "r²SCAN+rVV10", "program": "dft", "known_error": "In our tests on 74 crystals, 83 quadrupole couplings of various elements lay typically 10% from the measured ones, and within 25% four times in five, though small ones can be far off."}, "notes": ["The gradients are for atoms at rest. Vzz is the tensor's principal value of largest size. A coupling is the size of eQVzz/h, for the isotope's tabulated quadrupole moment Q (Stone, IAEA, INDC(NDS)-0833, 2021). A site's number counts its element's sites in the structure's order.", "Spin–orbit coupling is left out, which can move the gradients at and beside Tl. In our tests it moved some heavy elements' by next to nothing, and Bi's in Bi₂Se₃ by over half.", "The remaining notes are on the crystal's structure and ground state.", "Without spin–orbit coupling, a narrow gap in r²SCAN+rVV10 of a compound of Sb, Te, Hg or Tl can be too wide as well as too narrow."], "caution": "Some of these results are doubtful; see the notes after them.", "structure": {"cell": {"a": 7.265, "b": 6.863, "c": 6.727, "alpha": 79.32, "beta": 67.89, "gamma": 59.24}, "sites": [["Tl", "1a", 0, 0, 0], ["Tl", "1a", 0.1223, 0.6858, 0.5417], ["Tl", "1a", 0.3169, 0.3094, 0.9854], ["Tl", "1a", 0.4091, 0.0089, 0.5097], ["Tl", "1a", 0.6166, 0.6891, 0.9679], ["Tl", "1a", 0.7812, 0.3001, 0.5262], ["Se", "1a", 0.8767, 0.6588, 0.2692], ["S", "1a", 0.5312, 0.354, 0.2492], ["F", "1a", 0.2369, 0.9485, 0.251], ["F", "1a", 0.4108, 0.6092, 0.7614]], "relaxed_in": "r²SCAN+rVV10", "starting_structure": "a calculated one from the Alexandria database"}, "values": {"sites": {"Tl1": {"Vzz_1e21_V_per_m2": 19.8, "asymmetry": 0.8}, "Tl2": {"Vzz_1e21_V_per_m2": 21.7, "asymmetry": 0.8}, "Tl3": {"Vzz_1e21_V_per_m2": 17.3, "asymmetry": 0.84}, "Tl4": {"Vzz_1e21_V_per_m2": 20.1, "asymmetry": 0.76}, "Tl5": {"Vzz_1e21_V_per_m2": -20.1, "asymmetry": 0.99}, "Tl6": {"Vzz_1e21_V_per_m2": 16.8, "asymmetry": 0.94}, "Se": {"Vzz_1e21_V_per_m2": -7.94, "asymmetry": 0.04}, "S": {"Vzz_1e21_V_per_m2": 1.8, "asymmetry": 0.67, "Vzz_axis": "towards a neighbouring Tl", "isotope": "33S", "quadrupole_coupling_size_MHz": 3.02, "highest_NQR_line_MHz": 1.62}, "F1": {"Vzz_1e21_V_per_m2": -1.32, "asymmetry": 0.97}, "F2": {"Vzz_1e21_V_per_m2": -1.25, "asymmetry": 0.62}}}, "ground_state": {"method": "r²SCAN+rVV10", "program": "dft", "energy_above_hull_meV_per_atom": 44, "magnetic_order": "none"}, "notes_on_the_results": {"notes": ["By Löwdin's projections, S's p orbital along the axis of Vzz holds 1.51 electrons, and the two across it 1.55 each on average. These counts move charge from anions to cations, so they compare only between sites with like neighbours, and to about 0.03 electron. In our tests an imbalance of under 0.2 electron followed the gradient poorly.", "We haven't compared a gradient at Tl1, Tl2, Tl3, Tl4, Tl5 and Tl6 with measurement, so the known error doesn't cover it.", "Where the asymmetry is near 1, Vzz's sign and axis say little.", "The remaining notes are on the crystal's structure and ground state.", "The crystal's relaxation moved far from the starting structure."]}, "run_times": {"this_property": ["r²SCAN+rVV10 single point with electric field gradients (10 atoms, 150 k-points): 11 s on 16 vCPUs (AMD EPYC).", "r²SCAN+rVV10 single point (10 atoms, 150 k-points): 27 s on 16 vCPUs (Intel Xeon).", "Together these used 10 vCPU-minutes."]}}